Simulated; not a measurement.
{"step": "SiH3Cl* → SiH2Cl* + H*", "covered_by": "CO*, 4 in the cell, or 3.6 a nm²", "face": "CoSi₂(111)", "about": "Part of a network of reactions for the thermal atomic layer deposition of CoSi2 on itself. The slab was cut from the crystal at rev-vdW-DF2's lattice (a = 5.349 Å), and is 10.7 Å thick, with its lowest 50% of atoms held and Si outermost. In rev-vdW-DF2 it had the lowest surface energy of 18 endings of 9 low-index faces that aren't polar, each in its smallest cell, at chemical potentials midway between those of the film's equilibria with its two neighbouring solids. In rev-vdW-DF2's tests of this slab with Cl, CO and an adatom, a finer k-mesh than the energies' moved an energy of adsorption by up to 0.02 eV (1.6%), a wider cell (where the site was the same) by 0.01 eV (1.2%), and more held layers by 0.09 eV (7.5%), where the percentages are of those energies' mean size.", "method": "Plane-wave PAW DFT in our DFT code. rev-vdW-DF2 made the structures and vibrations, from starts that learned potentials proposed, and r²SCAN+rVV10, optB88-vdW and RPBE are single points on those structures. optB88-vdW is close kin to rev-vdW-DF2, so their agreement shows little. RPBE has no dispersion, so it binds large fragments too weakly, to the slab and to each other. A star marks what is adsorbed. Energies are electronic, with no zero-point energy unless they say so. PET-MAD ran with D3 dispersion. The slab is Co36Si72, with its lowest 54 atoms held, in a cell of 1.12 nm² by 30 Å, with a dipole correction. Its k-mesh is 2×2 shifted for structures and 3×3 shifted for energies, which are extrapolated from a Gaussian smearing of 0.2 eV. Each energy had a search for lower electronic states. rev-vdW-DF2's also tested for a magnet, and the other methods have spin only where it found one. In a bond or a structure the slab's atoms are marked (s) and the layer's (l), and z is from the slab's highest atom under the layer alone. Atoms count as bonded within 1.22 times the sum of their covalent radii plus 0.1 Å, and hollows of different stacking aren't told apart. Wavenumbers are with the slab held still, so by the reduced mass the stretch of a bond to one of its atoms is too low, by up to about half where that atom is much the lighter. The layer is held still too, so the stretch of a heavy atom's bond to one of its light atoms can be several times too low. The layer's copies are spectators, and whatever the equation names is added to them. Every structure has that same count, which stay whole on the slab but are arranged anew, and its energy is taken against the layer alone, as its own search arranged it, which needn't be the lowest way. What is added can squeeze the spectators into the rest of a small cell, which can cost more than on a wide face at this coverage. Only a metal atom that is added, bare or in a complex, may bond to spectators, and not if one of its ligands is their like. Any other bond to one counts as another species, and so as another step. Whether such a layer would form, or last at a process's temperature, isn't tested here. Each reactant and product is at its lowest found, in a cell of its own with the whole layer. But SiH3Cl* was sought by landing the free molecule, so a lower form may lie behind a barrier. A path may pass through such a form, and the values still count from the given one.", "the_layer_alone_in_rev-vdW-DF2": {"copies_by_their_bonds": {"C to 1 Co": 4}}, "search": "The learned potential PET-MAD began 18 scans and 40 guesses with the bonds half made, tried tops in 160 further arrangements of the spectators, and refined the lowest. DFT tried 3 of its lowest paths, and a lower one may exist. Moves between sites, of the spectators too, are taken to be faster than the step.", "known_errors": ["Against 15 barriers of small molecules on Ru, Rh, Ir and NiAl, derived from measurements (three are those of functionals that match molecular beams, one of them RPBE), the mean absolute error was 0.41 eV (46% of the mean size) in rev-vdW-DF2, 0.50 (55%) in r²SCAN+rVV10, 0.35 (39%) in optB88-vdW and 0.16 (18%) in RPBE. On average rev-vdW-DF2 put the 7 from the gas 0.56 eV (77%) too low, the 5 splittings on the surface 0.29 eV (31%) too low and the 3 recombinations 0.28 eV (22%) too high. In rev-vdW-DF2, 29 differences between them of over 0.2 eV (0.87 on average) were 58% off, and 86% had the right sign. So rev-vdW-DF2 missed our pass mark (0.2 eV and 25%, with differences under 50% off and 85% right in sign). RPBE met it. Trends between faces are barely tested. No measured case had a halogen, a precursor or a large ligand, or was on Mo or a silicide.", "That check is of clean faces. Among spectators only two values were checked, water's binding among O on Ru and CO's barrier to burning among O on Rh (with 0.44 of a layer, against the measured 0.5), and the mean absolute error was 0.18 eV (20% of the mean size) in rev-vdW-DF2, 0.33 (37%) in r²SCAN+rVV10, 0.18 (21%) in optB88-vdW and 0.27 (30%) in RPBE. These are too few for a pass.", "A lower arrangement may exist. A fragment that is no step's reactant has seldom had such a start.", "Of 161 random states and tops on covered faces, a search twice as long from another seed found one lower by over 0.1 eV for 29 (18%), by 1.12 eV at most, and only a higher one for 25. It found one for 1 of the 2 that had none.", "In 14 random cases with no spin in the narrower cells, VASP's r²SCAN+rVV10 gave the saddles' heights over their two ends within 0.008 eV of this program's on average (1.0% of their mean size), and 0.04 eV at worst."], "outcome": "The top is a saddle that was converged on DFT's forces, with a negative curvature along its mode. DFT relaxations from its two sides gave the structures before and after it. Those could stop at 0.05 eV/Å, so either may be a shelf and no true minimum.", "top_above_the_reactants_eV": {"covered": {"rev-vdW-DF2": 0.83, "r²SCAN+rVV10": 0.78, "optB88-vdW": 0.93, "RPBE": 0.86, "range": "0.15 eV, 18% of their mean size (0.15 eV without RPBE)"}, "clean": {"rev-vdW-DF2": 0.33, "r²SCAN+rVV10": 0.24, "optB88-vdW": 0.39, "RPBE": 0.4}}, "top_above_the_free_molecule_eV": {"covered": {"rev-vdW-DF2": 0.45, "r²SCAN+rVV10": 0.4, "optB88-vdW": 0.44, "RPBE": 1.06, "range": "0.66 eV, 112% of their mean size (0.05 eV without RPBE)", "signs": "agree"}, "clean": {"rev-vdW-DF2": 0.04, "r²SCAN+rVV10": -0.06, "optB88-vdW": 0.02, "RPBE": 0.54}}, "top_above_the_products_eV": {"covered": {"rev-vdW-DF2": 1.27, "r²SCAN+rVV10": 1.39, "optB88-vdW": 1.25, "RPBE": 1.03, "range": "0.36 eV, 29% of their mean size (0.14 eV without RPBE)"}, "clean": {"rev-vdW-DF2": 1.38, "r²SCAN+rVV10": 1.55, "optB88-vdW": 1.27, "RPBE": 1.22}}, "reaction_energy_eV": {"covered": {"rev-vdW-DF2": -0.43, "r²SCAN+rVV10": -0.61, "optB88-vdW": -0.32, "RPBE": -0.17, "range": "0.44 eV, 115% of their mean size (0.29 eV without RPBE)", "signs": "agree"}, "clean": {"rev-vdW-DF2": -1.05, "r²SCAN+rVV10": -1.31, "optB88-vdW": -0.88, "RPBE": -0.82}}, "rise_of_the_top_from_the_clean_face_eV": {"rev-vdW-DF2": 0.41, "r²SCAN+rVV10": 0.46, "optB88-vdW": 0.42, "RPBE": 0.52, "range": "0.11 eV, 24% of their mean size (0.05 eV without RPBE)", "signs": "agree"}, "rates": {"about": "By transition-state theory, at kT/h over the highest in free energy of the top and the two sides, with no tunnelling, diffusion or count of equivalent paths. Where two fragments meet, a constant is per site, and is to be multiplied by both coverages. The adsorbate's atoms vibrate harmonically on a rigid slab, with imaginary modes and those under 50 cm⁻¹ raised to that, which understates the entropy of what is loosely bound. They leave out the layer's own vibrations and the entropy of its arrangements.", "°C": [200, 300, 400], "forward": {"rev-vdW-DF2_zero_point_change_to_the_top_eV": -0.07, "rev-vdW-DF2_prefactor_over_the_top_at_300_°C_per_s": "6.2e+11", "log10_rate_constant_per_s": {"rev-vdW-DF2": [3.6, 5.1, 6.1], "r²SCAN+rVV10": [4.2, 5.5, 6.5], "optB88-vdW": [2.6, 4.2, 5.4], "RPBE": [3.4, 4.8, 5.9], "range": [1.6, 1.3, 1.1], "range_without_RPBE": [1.6, 1.3, 1.1]}}, "backward": {"rev-vdW-DF2_zero_point_change_to_the_top_eV": -0.06, "rev-vdW-DF2_prefactor_over_the_top_at_300_°C_per_s": "1.3e+13", "log10_rate_constant_per_s": {"rev-vdW-DF2": [0.2, 2.5, 4.1], "r²SCAN+rVV10": [-1.1, 1.4, 3.2], "optB88-vdW": [0.4, 2.7, 4.3], "RPBE": [2.7, 4.6, 5.9], "range": [3.8, 3.2, 2.7], "range_without_RPBE": [1.5, 1.3, 1.1]}}, "from_the_gas": {"about": "Of an ideal gas that is trapped at every collision, and then either leaves or takes this step, on 15 sites a nm². It assumes a free way to where the path begins, which may be a ready hole in the layer, so the real chance may be orders of magnitude lower.", "collisions_per_site_and_s_at_10_Pa": [9900.0, 9000.0, 8300.0], "log10_chance_per_collision_if_the_way_in_is_free": {"rev-vdW-DF2": [-7.8, -6.9, -6.3], "r²SCAN+rVV10": [-7.3, -6.5, -5.9], "optB88-vdW": [-7.8, -6.9, -6.2], "RPBE": [-14.3, -12.3, -10.8], "range": [7.0, 5.8, 4.9], "range_without_RPBE": [0.5, 0.4, 0.4]}}}, "in_rev-vdW-DF2": {"apart": {"SiH3Cl*": "no bond to the slab", "H*": "H to 1 Si", "SiH2Cl*": "Si to 1 Co and 2 Si"}, "along_the_path": {"before": {"eV_against_the_top_on_the_structures_mesh": -0.62, "parting_Si1–H2_Å": 1.49, "bonded": "it lies clear of the slab"}, "top": {"eV_against_the_top_on_the_structures_mesh": 0.0, "parting_Si1–H2_Å": 1.73, "bonded": "Si to 1 Si; H to 1 Si"}, "after": {"eV_against_the_top_on_the_structures_mesh": -1.04, "parting_Si1–H2_Å": 3.19, "bonded": "Si to 1 Si; H to 1 Co and 1 Si"}}, "at_the_top": {"bonds_to_the_slab_Å": {"Si1–Si(s)": [2.59], "H2–Si(s)": [1.66]}, "own_bonds_Å": {"Si1–H2": 1.73, "Si1–H3": 1.49, "Si1–H4": 1.49, "Si1–Cl5": 2.07}, "bader_charge_e": -0.23, "bader_charges_e": {"Si1": 2.41, "H2": -0.66, "H3": -0.61, "H4": -0.62, "Cl5": -0.74}, "work_function_eV": {"the_layer_alone": 5.38, "with_it": 5.22}, "wavenumbers_cm-1": "531i 18 29 97 105 305 451 508 628 720 750 866 1452 2152 2181", "to_the_nearest_spectators_Å": ["H3–C(l) 3.13", "Cl5–O(l) 4.74", "H2–C(l) 4.75"], "structure_Å": "Si1 0.00 0.00 2.51; H2 0.89 0.74 1.23; H3 -1.36 -0.59 2.60; H4 1.07 -0.93 2.96; Cl5 0.02 1.74 3.63; Si(s) -0.04 0.28 -0.06; C(l) -3.94 -1.96 1.48; O(l) 3.65 4.63 2.64; C(l) 5.60 1.33 1.47"}}, "notes": ["The two faces' tops are bound in unlike ways, so their difference includes a change of path.", "In RPBE the reactant lies above the free molecule at this structure, so barriers and rates from that state mean little there."], "run_times": ["a search for a fragment's layers with the learned potential PET-MAD (144 atoms): 5,457 s on 16 vCPUs (AMD EPYC).", "anneals by molecular dynamics, and relaxations with a learned potential, and not DFT (116 atoms): 148 s on one shared H100.", "relaxations with a learned potential, and not DFT (116 atoms): 1 s on one shared H100.", "rev-vdW-DF2 relaxation of a slab in our DFT code, 4 runs (116 atoms): 117 to 176 s each on 16 vCPUs (AMD EPYC, Intel Xeon).", "rev-vdW-DF2 single point on a slab in our DFT code, with a search for lower electronic states, 4 runs (116 to 121 atoms): 44 to 869 s each on 16 vCPUs (AMD EPYC, Intel Xeon).", "a search for a fragment's poses with the learned potential PET-MAD (113 atoms): 279 s on 16 vCPUs (AMD EPYC).", "a search for a step's saddles with the learned potential PET-MAD, 2 runs (113 to 121 atoms): 3,178 to 4,753 s each on 16 vCPUs (AMD EPYC).", "a search for a fragment's poses among spectators with the learned potential PET-MAD (121 atoms): 413 s on 16 vCPUs (AMD EPYC).", "rev-vdW-DF2 search for a saddle and its ends in our DFT code, with the learned potential PET-MAD choosing the steps (121 atoms): 864 s on 16 vCPUs (AMD EPYC).", "r²SCAN+rVV10 single point on a slab in our DFT code, with a search for lower electronic states, 2 runs (116 to 121 atoms): 456 to 807 s each on 16 vCPUs (Intel Xeon).", "optB88-vdW single point on a slab in our DFT code, with a search for lower electronic states, 2 runs (116 to 121 atoms): 160 to 342 s each on 16 vCPUs (AMD EPYC, Intel Xeon).", "RPBE single point on a slab in our DFT code, with a search for lower electronic states, 2 runs (116 to 121 atoms): 39 to 104 s each on 16 vCPUs (AMD EPYC, Intel Xeon).", "rev-vdW-DF2 force constants of an adsorbate by finite differences in our DFT code (121 atoms): 402 s on 16 vCPUs (AMD EPYC)."]}